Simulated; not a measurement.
{"formula": "RbSm2Ag3Se5", "space_group": "Cmcm", "property": "refractive index and optical absorption", "method": {"name": "r²SCAN+rVV10 by independent particles, moved to HSE06's gap, without excitons, local fields, phonons or spin–orbit coupling", "program": "our DFT code", "known_error": "We have no test with 4f electrons held in the core, and in our tests on 54 other crystals with direct gaps over 1.2 eV, it missed the refractive index measured below the gap by 3% on average."}, "notes": ["The 4f electrons of Sm are held in the core, so every transition from or to them is missing, and the real crystal can absorb light below these onsets.", "The onsets share the error of HSE06's gap. In our tests on 80 compounds of Cu or Ag, HSE06 missed the measured gap by 0.35 eV on average, and was usually too narrow.", "The remaining notes are on the crystal's structure and ground state.", "Sm is calculated as trivalent, with its 4f electrons held in the core, so their moment and levels are left out. Its PAW file is pslibrary's, regenerated with an added f projector that was set by agreement with VASP.", "Sm's empty 4f level may really lie below the conduction band, and narrow the gap.", "r²SCAN+rVV10 puts Cu's and Ag's filled d levels too high, so such a compound's gap is typically 0.6 to 1.1 eV too narrow, and can close."], "caution": "Some of these results are doubtful; see the notes after them.", "values": {"refractive_index_at_long_wavelengths": 2.66, "electronic_permittivity": 7.06, "refractive_index_at_589_nm": 2.99, "refractive_index_at_589_nm_by_polarisation": {"along a": 2.97, "along b": 2.92, "along c": 3.09}, "birefringence_at_long_wavelengths": 0.125, "birefringence_at_589_nm": 0.173, "abbe_number": null, "onset_of_direct_absorption_at_1_per_μm_eV": 2.22, "onset_above_band_gap_eV": 0.24, "onset_of_direct_absorption_at_10_per_μm_eV": 2.84, "direct_absorption_at_589_nm_per_μm": 0.64, "efficiency_of_an_ideal_solar_cell_0.5_μm_thick_by_direct_absorption_percent": 18.2}, "structure": {"cell": {"a": 4.321, "b": 15.173, "c": 17.437}, "sites": [["Rb", "4c", 0, 0.0619, 0.25], ["Ag", "4c", 0, 0.3377, 0.25], ["Ag", "8f", 0, 0.4149, 0.5351], ["Sm", "8f", 0, 0.1911, 0.5957], ["Se", "4c", 0, 0.7395, 0.25], ["Se", "8f", 0, 0.1774, 0.0715], ["Se", "8f", 0, 0.4369, 0.1214]], "relaxed_in": "r²SCAN+rVV10", "starting_structure": "a measured one from the Crystallography Open Database"}, "ground_state": {"method": "r²SCAN+rVV10", "program": "our DFT code", "energy_above_hull_meV_per_atom": 0, "magnetic_order_without_4f_moments": "none"}, "notes_on_the_results": {"notes": ["Every transition is moved up by 0.50 eV, which makes the least direct gap 1.99 eV, as in HSE06. That is also its band gap.", "The transition across r²SCAN+rVV10's least direct gap, at Γ, is allowed: its Kane energy 2|p|²/m is 1.57 eV, as a mean over polarisations (4.7 along a, 0.00 along b and 0.00 along c).", "Some polarisation reaches 1 per μm at 2.01 eV, and at 2.26 eV all of them do, a spread of 0.25 eV. By axis, it is first reached at 2.01 eV along a, 2.26 eV along b and 2.26 eV along c.", "Up to 9 eV, the mean ε₂, smoothed by 0.1 eV, has a peak of 9.8 at 3.9 eV.", "Light of 589 nm lies above the direct gap, so the index there is the real part of a complex one, which we haven't tested and which can change fast with the wavelength. The mean index rises by 0.2927 from 656 to 486 nm, for an Abbe number of 6.8, which doesn't count, since the crystal absorbs at or near those wavelengths.", "Sunlight (AM1.5G) offers 14.8 mA/cm² above the band gap of 1.99 eV, of which a film 500 nm thick on a mirror, with no reflection at its front, absorbs 11.8. With only the radiative loss of a perfect absorber with that gap, a film's efficiency would be 18.2%."]}, "run_times": {"this_property": ["Our DFT code, HSE06 single point with band energies (22 atoms, 24 k-points, bands at 2 k-points): 4.2 min on 32 vCPUs (AMD EPYC).", "Our DFT code, r²SCAN+rVV10 single point with independent-particle optics (22 atoms, 40 k-points, 20-point k-mesh for the optics, 291 bands, k·p interpolation between the k-points): 3.7 min on 4 vCPUs (Intel Xeon).", "Our DFT code, r²SCAN+rVV10 single point with independent-particle optics (22 atoms, 40 k-points, 1 k-point for the optics, 54 empty bands): 31 s on 16 vCPUs (AMD EPYC).", "Together these used 2.7 vCPU-hours."]}}